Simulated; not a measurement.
{"step": "MoO* → Mo* + O*", "covered_by": "O*, 18 in the cell, or 14.5 a nm²", "face": "tetragonal MoSi₂(112)", "about": "Part of a network of reactions for the thermal atomic layer deposition of MoSi2 on itself. The slab was cut from the crystal at rev-vdW-DF2's lattice (a = 3.215, c = 7.867 Å), and is 8.3 Å thick, with its lowest 57% of atoms held and Si outermost. In rev-vdW-DF2 it had the lowest surface energy of 19 endings of 9 low-index faces that aren't polar, each in its smallest cell, at chemical potentials midway between those of the film's equilibria with its two neighbouring solids. In rev-vdW-DF2's tests of this slab with Cl, CO and an adatom, a finer k-mesh than the energies' moved an energy of adsorption by up to 0.02 eV (1.8%), a wider cell (where the site was the same) by 0.03 eV (2.3%), and more held layers by 0.09 eV (7.4%), where the percentages are of those energies' mean size. Its outer atoms shift off their symmetric places, in patterns that lie within 0.02 eV a cell of one another. The film is taken to be this form of the crystal, though it may grow in another, or be amorphous.", "method": "Plane-wave PAW DFT in our DFT code. rev-vdW-DF2 made the structures and vibrations, from starts that learned potentials proposed, and r²SCAN+rVV10, optB88-vdW and RPBE are single points on those structures. optB88-vdW is close kin to rev-vdW-DF2, so their agreement shows little. RPBE has no dispersion, so it binds large fragments too weakly, to the slab and to each other. A star marks what is adsorbed. Energies are electronic, with no zero-point energy unless they say so. PET-MAD ran with D3 dispersion. The slab is Mo24Si60, with its lowest 48 atoms held, in a cell of 1.24 nm² by 22.5 Å, with a dipole correction. Its k-mesh is 2×2 shifted for structures and 3×3 for energies, which are extrapolated from a Gaussian smearing of 0.2 eV. Each energy had a search for lower electronic states. rev-vdW-DF2's also tested for a magnet, and the other methods have spin only where it found one. In a bond or a structure the slab's atoms are marked (s) and the layer's (l), and z is from the slab's highest atom under the layer alone. Atoms count as bonded within 1.22 times the sum of their covalent radii plus 0.1 Å, and hollows of different stacking aren't told apart. Wavenumbers are with the slab held still, so by the reduced mass the stretch of a bond to one of its atoms is too low, by up to about half where that atom is much the lighter. The layer is held still too, so the stretch of a heavy atom's bond to one of its light atoms can be several times too low. The layer's copies are spectators, and whatever the equation names is added to them. Every structure has that same count, which stay whole on the slab but are arranged anew, and its energy is taken against the layer alone, as its own search arranged it, which needn't be the lowest way. What is added can squeeze the spectators into the rest of a small cell, which can cost more than on a wide face at this coverage. Only a metal atom that is added, bare or in a complex, may bond to spectators, and not if one of its ligands is their like. Any other bond to one counts as another species, and so as another step. Whether such a layer would form, or last at a process's temperature, isn't tested here. Each reactant and product is at its lowest found, in a cell of its own with the whole layer.", "the_layer_alone_in_rev-vdW-DF2": {"copies_by_their_bonds": {"O to 2 Si": 11, "O to 1 Mo and 2 Si": 6, "O to 1 Mo and 1 Si": 1}, "it_rebuilds_the_face": "It moves atoms of the slab by up to about 1.6 Å."}, "search": "The learned potential PET-MAD began 36 scans and 80 guesses with the bonds half made, tried tops in 64 further arrangements of the spectators, and refined the lowest.", "known_errors": ["Against 15 barriers of small molecules on Ru, Rh, Ir and NiAl, derived from measurements (three are those of functionals that match molecular beams, one of them RPBE), the mean absolute error was 0.41 eV (46% of the mean size) in rev-vdW-DF2, 0.50 (55%) in r²SCAN+rVV10, 0.35 (39%) in optB88-vdW and 0.16 (18%) in RPBE. On average rev-vdW-DF2 put the 7 from the gas 0.56 eV (77%) too low, the 5 splittings on the surface 0.29 eV (31%) too low and the 3 recombinations 0.28 eV (22%) too high. In rev-vdW-DF2, 29 differences between them of over 0.2 eV (0.87 on average) were 58% off, and 86% had the right sign. So rev-vdW-DF2 missed our pass mark (0.2 eV and 25%, with differences under 50% off and 85% right in sign). RPBE met it. Trends between faces are barely tested. No measured case had a halogen, a precursor or a large ligand, or was on Mo or a silicide.", "In all 26 whole reactions that were checked against tabulated enthalpies (of metal halides, carbonyls and RuO₄), all four methods put the way from the gaseous precursor to the film too far uphill, by a mean 1.6 to 1.9 eV a molecule (47% to 57% of the mean size). Their spread doesn't show this error, and how it's shared among the steps is unknown.", "That check is of clean faces. Among spectators only two values were checked, water's binding among O on Ru and CO's barrier to burning among O on Rh (with 0.44 of a layer, against the measured 0.5), and the mean absolute error was 0.18 eV (20% of the mean size) in rev-vdW-DF2, 0.33 (37%) in r²SCAN+rVV10, 0.18 (21%) in optB88-vdW and 0.27 (30%) in RPBE. These are too few for a pass.", "A lower arrangement may exist. A fragment that is no step's reactant has seldom had such a start.", "Of 161 random states and tops on covered faces, a search twice as long from another seed found one lower by over 0.1 eV for 29 (18%), by 1.12 eV at most, and only a higher one for 25. It found one for 1 of the 2 that had none.", "In 14 random cases with no spin in the narrower cells, VASP's r²SCAN+rVV10 gave the saddles' heights over their two ends within 0.008 eV of this program's on average (1.0% of their mean size), and 0.04 eV at worst."], "outcome": "Its barrier is unknown, which doesn't show that the step is slow. At the top that was found, a spectator had reacted or been pushed off, or an atom of the slab had left its site. That may mean that the layer leaves it no room or reacts with it, or only that the search failed.", "notes": ["MoO* has no energy on this layer, as no calculation of it there had given one.", "Mo* is bonded to a spectator, which the reactant and the top weren't allowed to be. So the two sides aren't alike, and no energy or rate is taken from the products."], "notes_on_the_results": {"doubts": ["O*, with the layer, moves an atom of the slab by about 1.9 Å, so it doesn't simply lie on the face as that was cut."]}, "run_times": ["a search for a fragment's layers with the learned potential PET-MAD (105 atoms): 2,355 s on 16 vCPUs (AMD EPYC).", "anneals by molecular dynamics, and relaxations with a learned potential, and not DFT (102 atoms): 101 s on one shared H100.", "relaxations with a learned potential, and not DFT (102 atoms): 1 s on one shared H100.", "rev-vdW-DF2 relaxation of a slab in our DFT code, 3 runs (102 atoms): 59 to 104 s each on 16 vCPUs (AMD EPYC).", "rev-vdW-DF2 single point on a slab in our DFT code, with a search for lower electronic states, 2 runs (102 atoms): 22 to 193 s each on 16 vCPUs (AMD EPYC).", "a search for a fragment's poses with the learned potential PET-MAD (86 atoms): 172 s on 16 vCPUs (AMD EPYC).", "a search for a step's saddles with the learned potential PET-MAD, 2 runs (86 to 104 atoms): 550 to 2,985 s each on 16 vCPUs (AMD EPYC, Intel Xeon).", "a search for a fragment's poses among spectators with the learned potential PET-MAD (104 atoms): 640 s on 16 vCPUs (AMD EPYC).", "rev-vdW-DF2 search for a saddle and its ends in our DFT code, with the learned potential PET-MAD choosing the steps (104 atoms): 1,661 s on 16 vCPUs (Intel Xeon).", "r²SCAN+rVV10 single point on a slab in our DFT code, with a search for lower electronic states, 2 runs (102 to 104 atoms): 142 to 148 s each on 16 vCPUs (AMD EPYC).", "optB88-vdW single point on a slab in our DFT code, with a search for lower electronic states, 2 runs (102 to 104 atoms): 37 to 127 s each on 16 vCPUs (AMD EPYC, Intel Xeon).", "RPBE single point on a slab in our DFT code, with a search for lower electronic states, 2 runs (102 to 104 atoms): 32 to 73 s each on 16 vCPUs (AMD EPYC, Intel Xeon).", "rev-vdW-DF2 single point on a slab in our DFT code, with a search for lower electronic states (104 atoms): 250 s on 32 vCPUs (Intel Xeon).", "rev-vdW-DF2 force constants of an adsorbate by finite differences in our DFT code (104 atoms): 243 s on 16 vCPUs (AMD EPYC)."]}